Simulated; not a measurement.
{"material": "amorphous Si₅₈N₂₆H₁₀O₆ at 2.644 g/cm³", "family": "covalent amorphous films", "design": {"base": "Si", "second": "O", "second_percent": 6, "third": "N", "third_percent": 26, "fourth": "H", "fourth_percent": 10, "packing": 103}, "nominal_atomic_percent": {"H": 10.0, "N": 26.0, "O": 6.0, "Si": 58.0}, "method": "One cell of this glass, which learned potentials quenched from the melt and DFT then relaxed. One cell's values scatter about the glass's. Springs hindered gas molecules from forming while it was hot, and O from bonding to C or H. The density is an input. So fast a quench leaves far more dangling bonds than a real film has, and the composition may really crystallise or unmix. VASP then calculated the cells in r²SCAN+rVV10 at one k-point, without spin. A cell counts as relaxed if no force is over 0.15 eV/Å. A learned potential proposes how the ions follow a strain or a field, and directions in which it slides are pinned. That can leave one cell's modulus a fifth too high. The moduli are Voigt's averages, an upper bound. Neighbours are counted within 0.4 Å of the sum of their covalent radii but not across four-membered rings, and their means are over the atoms other than hydrogen. The mean bond length averages each kind of bond's median, and leaves out bonds to hydrogen. The formation energy is from the elements' crystals and molecules, whose runs had their own cutoff and k-meshes, with no correction. The electrons' responses are plain r²SCAN's. The spectrum is of independent electrons on a finer mesh, with the empty bands raised by HSE06's shift. The index is at 633 nm, from ε∞ in a finite field, with that spectrum's dispersion. A defect's absorption can pull a cell's index below √ε∞.", "check_against_measurements": {"summary": "Against measurements on deposited films, at their measured densities, this method's mean error, and its root-mean-square error in a change, were: Young's modulus 15% high and 31% (9 cases, and 4 with no value); index 31% high and 76% (10 cases, and 7 with no value); dielectric constant κ 4% low and 23% (13 cases, and 1 with no value). Over amorphous materials of all sorts, they were 1% high and 2% for 50 bond lengths, and 1% high and 13% for 53 coordination numbers. The index did no better than predicting no change. No formation energy or thermal conductivity was compared.", "properties": {"Young's modulus": {"bar": "missed, with an error in a change of 31%, against a bar of 22% and 143% for predicting no change", "least_change_taken_as_resolved": "37%"}, "dielectric constant κ": {"bar": "missed, with an error in a change of 23%, against a bar of 15% and 40% for predicting no change", "least_change_taken_as_resolved": "27%"}, "mean bond length": {"bar": "missed, with an error in a change of 2.7% among films, against a bar of 2% and 22% for predicting no change", "least_change_taken_as_resolved": "4%"}, "mean coordination number": {"bar": "missed, with an error in a change of 13% (15% among films), against a bar of 10% and 69% for predicting no change", "least_change_taken_as_resolved": "17%"}}, "failed": {"refractive index": "an error in a change of 76%, against a bar of 3.5% and 18% for predicting no change"}}, "atoms_in_the_cell": {"H": 11, "N": 27, "O": 7, "Si": 62}, "density_g_per_cm3": 2.644, "youngs_modulus_gpa": 153.055, "mean_coordination": 3.573, "mean_bond_length_angstrom": 1.986, "formation_energy_ev_per_atom": -0.626, "pressure_gpa": 3.501, "bulk_modulus_gpa": 106.246, "shear_modulus_gpa": 60.741, "hse06_gap_between_levels_at_gamma_ev": 0.499, "failures": ["It gave no response to a field. Its ε∞ was very uneven or far too large, as a level in the gap can make it, and is left out."], "structure_from_the_learned_potential": {"cubic_cell_side_angstrom": 11.209, "positions_angstrom": {"H": [[7.734, 7.136, 6.038], [8.173, 5.888, 2.642], [6.72, 1.828, 1.331], [1.816, 6.535, 4.376], [3.506, 8.789, 3.77], [9.273, 10.486, 0.753], [8.191, 2.957, 7.001], [10.156, 8.76, 5.461], [6.273, 6.506, 3.933], [3.909, 6.809, 2.52], [6.423, 10.448, 7.057]], "N": [[2.958, 0.832, 4.383], [1.615, 10.818, 2.466], [1.491, 2.355, 2.215], [10.68, 3.597, 0.847], [1.262, 5.247, 2.212], [0.142, 1.219, 4.437], [1.431, 9.571, 4.942], [10.459, 6.443, 3.72], [4.65, 11.04, 2.324], [9.799, 1.32, 2.214], [3.927, 10.372, 6.445], [5.85, 0.305, 4.775], [8.352, 2.063, 4.463], [1.538, 0.34, 6.782], [5.734, 8.566, 5.382], [8.475, 10.69, 5.284], [6.563, 9.962, 0.322], [10.536, 3.656, 3.568], [4.91, 9.991, 9.113], [3.325, 8.992, 1.148], [8.755, 4.8, 5.323], [1.123, 8.084, 2.493], [7.594, 10.955, 2.735], [5.818, 8.631, 2.603], [2.895, 0.659, 0.372], [8.232, 8.156, 3.853], [10.254, 9.895, 3.19]], "O": [[6.885, 4.04, 3.295], [3.838, 3.893, 6.529], [4.555, 4.764, 4.213], [6.354, 3.585, 5.759], [4.933, 2.322, 3.309], [5.552, 5.983, 6.382], [4.707, 4.246, 1.612]], "Si": [[4.563, 0.83, 3.735], [10.589, 7.243, 7.21], [10.327, 4.984, 4.631], [3.1, 10.659, 1.553], [5.552, 10.223, 5.898], [2.576, 6.773, 6.543], [5.266, 3.863, 3.068], [5.912, 6.698, 0.511], [0.692, 5.277, 6.326], [1.201, 8.591, 6.425], [8.598, 6.068, 6.553], [4.522, 3.616, 0.065], [6.185, 10.214, 1.993], [4.129, 8.271, 2.54], [7.258, 4.844, 0.512], [4.357, 1.315, 10.926], [0.826, 3.169, 7.238], [7.519, 8.167, 8.824], [11.038, 1.099, 10.45], [1.527, 1.104, 3.382], [7.509, 0.506, 4.313], [10.568, 2.797, 8.966], [5.853, 10.902, 10.274], [0.885, 6.587, 3.241], [4.832, 7.486, 6.444], [9.302, 0.025, 6.753], [7.82, 5.83, 8.706], [2.317, 3.819, 10.525], [1.906, 5.66, 0.655], [9.093, 7.029, 2.831], [9.268, 10.9, 2.149], [4.437, 1.869, 8.668], [5.243, 8.362, 8.606], [3.021, 3.623, 7.967], [0.194, 8.325, 10.671], [7.373, 8.451, 11.096], [0.438, 3.744, 2.253], [9.664, 2.176, 0.71], [5.811, 5.036, 9.774], [1.658, 1.859, 0.503], [6.549, 7.936, 3.997], [8.593, 1.929, 7.966], [9.414, 9.31, 8.053], [7.624, 3.629, 4.729], [9.967, 2.052, 3.745], [4.299, 6.805, 10.035], [10.967, 10.221, 9.51], [9.25, 9.364, 4.496], [6.774, 1.619, 9.342], [10.929, 4.5, 10.546], [0.162, 1.158, 6.175], [3.777, 10.88, 8.155], [2.61, 5.878, 8.735], [7.397, 2.547, 0.219], [1.527, 10.304, 8.046], [2.52, 10.85, 5.558], [1.894, 8.019, 0.93], [0.778, 9.57, 3.309], [9.457, 7.727, 0.633], [5.048, 4.569, 5.763], [9.057, 5.775, 10.649], [0.392, 6.474, 9.23]]}}, "structure_relaxed_by_dft": {"cubic_cell_side_angstrom": 11.209, "positions_angstrom": {"H": [[7.73, 7.122, 6.019], [8.156, 5.926, 2.669], [6.769, 1.764, 1.361], [1.855, 6.59, 4.353], [3.51, 8.688, 3.804], [9.277, 10.451, 0.743], [8.194, 3.114, 7.065], [10.184, 8.788, 5.491], [6.28, 6.507, 3.977], [3.942, 6.788, 2.436], [6.449, 10.493, 7.087]], "N": [[2.961, 0.839, 4.399], [1.622, 10.841, 2.473], [1.475, 2.372, 2.235], [10.692, 3.594, 0.816], [1.255, 5.278, 2.219], [0.141, 1.241, 4.446], [1.434, 9.571, 4.939], [10.468, 6.459, 3.724], [4.657, 11.032, 2.362], [9.8, 1.309, 2.201], [3.939, 10.391, 6.457], [5.855, 0.329, 4.794], [8.357, 2.072, 4.449], [1.532, 0.314, 6.784], [5.742, 8.581, 5.412], [8.49, 10.721, 5.295], [6.529, 9.94, 0.329], [10.499, 3.67, 3.523], [4.866, 9.979, 9.138], [3.332, 9.007, 1.168], [8.774, 4.805, 5.319], [1.113, 8.115, 2.485], [7.596, 10.942, 2.747], [5.833, 8.627, 2.62], [2.925, 0.708, 0.424], [8.248, 8.182, 3.863], [10.261, 9.91, 3.204]], "O": [[6.903, 4.038, 3.266], [3.85, 3.856, 6.47], [4.581, 4.797, 4.188], [6.366, 3.599, 5.731], [4.924, 2.338, 3.281], [5.548, 5.984, 6.398], [4.681, 4.274, 1.604]], "Si": [[4.568, 0.85, 3.753], [10.573, 7.202, 7.213], [10.349, 4.982, 4.62], [3.114, 10.677, 1.572], [5.571, 10.247, 5.932], [2.568, 6.773, 6.533], [5.279, 3.879, 3.048], [5.938, 6.649, 0.471], [0.691, 5.258, 6.302], [1.167, 8.55, 6.4], [8.584, 6.059, 6.56], [4.465, 3.662, 0.044], [6.185, 10.212, 2.01], [4.145, 8.258, 2.542], [7.193, 4.766, 0.444], [4.376, 1.361, 10.946], [0.82, 3.175, 7.248], [7.517, 8.169, 8.804], [11.07, 1.067, 10.463], [1.529, 1.124, 3.398], [7.511, 0.516, 4.315], [10.543, 2.724, 8.94], [5.826, 10.897, 10.283], [0.892, 6.625, 3.252], [4.825, 7.486, 6.464], [9.294, 0.09, 6.767], [7.817, 5.834, 8.701], [2.257, 3.856, 10.595], [2.126, 5.675, 0.786], [9.1, 7.045, 2.842], [9.267, 10.886, 2.146], [4.413, 1.86, 8.689], [5.235, 8.349, 8.653], [3.048, 3.618, 7.917], [0.217, 8.264, 10.65], [7.362, 8.442, 11.09], [0.426, 3.763, 2.233], [9.678, 2.158, 0.687], [5.765, 4.965, 9.694], [1.664, 1.891, 0.53], [6.565, 7.94, 4.025], [8.544, 1.974, 7.926], [9.41, 9.332, 8.027], [7.642, 3.638, 4.707], [9.97, 2.056, 3.726], [4.292, 6.752, 10.035], [10.952, 10.194, 9.521], [9.268, 9.385, 4.524], [6.754, 1.581, 9.3], [10.802, 4.447, 10.467], [0.178, 1.179, 6.191], [3.741, 10.866, 8.172], [2.612, 5.85, 8.688], [7.387, 2.466, 0.207], [1.495, 10.26, 8.031], [2.526, 10.84, 5.565], [1.898, 8.05, 0.937], [0.78, 9.597, 3.31], [9.455, 7.714, 0.631], [5.059, 4.58, 5.74], [8.993, 5.759, 10.684], [0.391, 6.384, 9.197]]}}, "run_times": ["melt and quenches on learned NEPs in LAMMPS, and an anneal on PET-MAD-S 1.6, 6 runs (107 to 112 atoms): 3,084 to 7,433 s each on 4 vCPUs (AMD EPYC, Intel Xeon).", "r²SCAN+rVV10 relaxation in VASP, 6 runs (107 to 112 atoms): 451 to 1,254 s each on 16 vCPUs (AMD EPYC, Intel Xeon).", "r²SCAN response to a field in VASP, 3 runs (107 to 111 atoms): 1,071 to 2,158 s each on 16 vCPUs (Intel Xeon).", "a step, with no result: 9,504 s on 16 vCPUs (AMD EPYC).", "r²SCAN+rVV10 force constants in VASP, 3 runs (107 to 111 atoms): 543 to 1,383 s each on 16 vCPUs (AMD EPYC).", "r²SCAN+rVV10 elastic constants in VASP, 6 runs (107 to 112 atoms): 907 to 1,703 s each on 16 vCPUs (AMD EPYC, Intel Xeon).", "HSE06 levels in VASP, 4 runs (107 to 111 atoms): 107 to 140 s each on 16 vCPUs (AMD EPYC, Intel Xeon).", "r²SCAN optical spectrum in VASP, 4 runs (107 to 111 atoms): 459 to 592 s each on 16 vCPUs (AMD EPYC).", "r²SCAN response to a field in VASP, with no result: 7,007 s on 16 vCPUs (AMD EPYC)."]}